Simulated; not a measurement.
{"formula": "Ba2Ta2O7", "space_group": "Cmcm", "property": "Bader charges", "method": {"name": "r²SCAN, with Bader's analysis of the density", "program": "our DFT code", "known_error": "In our tests on over 100 crystals, our DFT code's and VASP's mean charges of an element differed by 0.01 e in the median, and by about 0.3 e at most, in perchlorates, where our DFT code's match a calculation with all the electrons."}, "notes": ["Sites are numbered by element in the order of the structure's list, and are given only where an element's atoms differ by 0.05 e or more.", "A Bader charge is not an oxidation state: in a salt it's usually smaller, and in an alloy it also counts how the atoms share the space.", "Our own script averages the atoms' charges, and gives any maximum of the density on a bond between two like atoms of a non-metal or metalloid to those atoms.", "The values leave out spin–orbit coupling.", "The remaining notes are on the crystal's structure and ground state.", "In a wide-gap oxide of Ti, V, Nb, Ta, Mo or W, the gap in r²SCAN is typically 0 to 15% below the measured edge of absorption, by our tests."], "caution": "The crystal's structure or ground state is in some doubt; see the notes after the results.", "values": {"mean_charges_e": {"Ba": 1.62, "Ta": 2.96, "O": -1.31}, "charges_of_unlike_sites_e": {"Ba1": 1.65, "Ba2": 1.59, "O1": -1.38, "O2": -1.33, "O3": -1.33, "O4": -1.3, "O5": -1.25}, "mean_basin_volumes_Å3": {"Ba": 22.4, "Ta": 9.4, "O": 14.2}}, "structure": {"cell": {"a": 4.042, "b": 27.36, "c": 5.882}, "sites": [["Ba", "4c", 0, 0.2963, 0.25], ["Ba", "4c", 0, 0.5528, 0.25], ["Ta", "4c", 0, 0.1615, 0.25], ["Ta", "4c", 0, 0.9436, 0.25], ["O", "4a", 0, 0, 0], ["O", "4c", 0, 0.4501, 0.25], ["O", "4c", 0, 0.6519, 0.25], ["O", "8f", 0, 0.1012, 0.5023], ["O", "8f", 0, 0.2071, 0.0219]], "relaxed_in": "r²SCAN", "starting_structure": "a calculated one from the Materials Project"}, "ground_state": {"method": "r²SCAN", "program": "our DFT code", "energy_above_hull_meV_per_atom": 14, "magnetic_order": "none"}, "notes_on_the_results": {"notes": ["The remaining notes are on the crystal's structure and ground state.", "Only estimates put some other structures of this formula higher, so one may still be lower. They rest partly on a stored DFT result in VASP's r²SCAN, shifted by a fit to the scale of our DFT code's r²SCAN, and partly on a structure that a learned potential relaxed, and DFT didn't."]}, "run_times": {"this_property": ["Our DFT code, r²SCAN single point with Bader charges (22 atoms, 189 k-points): 18 s on 16 vCPUs (AMD EPYC)."]}}